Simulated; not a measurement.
{"conductor": "WC (WC type)", "space_group": "P-6m2 (187)", "shape": "a free-standing (0001) film with both faces ending in W", "atoms_in_the_bare_cut's_repeat": "W3C2", "cover_on_the_upper_face": "H", "nominal_thickness_nm_at_r²SCAN's_lattice": 0.71, "series": ["The (0001) films of WC (WC type) with both faces ending in W, with H on the upper face", "Covers on the 0.71 nm (0001) film of WC (WC type) with both faces ending in W"], "about": "The ballistic conductance counts the channels that are open along the current, with the atoms at rest. It's the most that this perfect periodic structure could pass, with ideal contacts, and isn't a resistivity: a real line conducts far less once it's longer than a mean free path, and roughness can scatter its surface's states most.", "method": "Plane-wave PAW DFT in VASP, in r²SCAN, PBEsol, RPBE and PBEsol+SOC, at 450 eV, with the datasets H, C and W_sv, about 13 Å of vacuum and no dipole correction. The structure is r²SCAN's, and in PBEsol and RPBE it's scaled evenly to that method's own bulk volume, without being relaxed again. PBEsol+SOC adds spin–orbit coupling to PBEsol's converged potential, without further self-consistency. The self-consistent run, which gives the work function, has a Gaussian smearing of 0.06 eV, and k-points that span 60 Å or more. In its fixed potential we took the bands and their slopes at 765 k-points in r²SCAN, on a mesh that is 2 times as fine near the Fermi level. Our own script then continued each level linearly across its cell of that mesh, found the chemical potential at 300 K, and averaged the number of open channels over the electrons' energies. The bulk's values are calculated likewise, along the same direction. The nominal thickness is that of a layer that holds the conductor's atoms at the bulk's mean volume for an atom. The adsorption energy is over the bare film and half of a molecule of H2, at 0 K and with no zero-point energy, so a negative one binds. 1 fΩ m² is 10⁻¹⁵ Ω m², and one quantum is 77.5 µS.", "structure_found_by": "It's a flat cut through the crystal. It keeps r²SCAN's bulk lattice along its plane, in the shortest repeat. PBEsol relaxed all its atoms, both as cut and from a shaken start with no symmetry. The shaken one ended no lower, to within 4 meV, so r²SCAN then relaxed the other. Longer repeats and other packings weren't searched, so it needn't be the lowest form, and a real film might reconstruct or break up. One H atom in each 2 of those repeats was then set on the upper face at 6 places in turn, and the whole film was shaken and relaxed in PBEsol. Those ended up to 0.21 eV apart, and r²SCAN relaxed the lowest, in any symmetry that it nearly had and that cost it no energy. It did the same for the next that was over 0.02 eV higher, and this is the lower of the two. Other coverages, other orders and starts beneath the face weren't tried. The cover has one atom in every 2 repeats of the bare film, or 6.8 per nm². It's perfectly ordered, so it changes the bands but scatters nothing. Its atoms lie 2.9 Å apart, in rows that are 5.1 Å apart and run at 60° to [11-20] and 30° to [1-100]. r²SCAN's relaxation has 0.1 eV of smearing, and k-points that span 40 Å or more. With those it also tried a start with parallel moments and one with mixed signs. No moment of 0.1 μB stayed that lowers the cell by 3 meV, so the final runs start with no spin.", "tests": "Our sums gave free electrons' exact conductance within 1% in one, two and three dimensions, but they can miscount at a node or a small gap, usually upwards, unless the mesh there is very fine. Several metals' bulk conductances are within about 1% of those that a second code, our DFT code, gave by another method, and CoSi's and CuAl2's within 3%. A finer mesh moved most tested bulks' by at most about 1%. In seven films, of Cu, Ru, Mo, NiAl, MoP, CoSi and NbAs, a cutoff of 600 eV, 5 Å more vacuum, denser k-points or a finer mesh for the bands moved r²SCAN's conductance by at most 1.1%, its excess energy by 0.4% and its work function by 0.03 eV (0.7%). ", "lab_check": "The conductance hasn't been checked against measurements. The work functions missed our check, on 24 clean faces of ten elements, in films of 1.5 nm or more, against Derry, Kern and Worth's recommended values (as arXiv:1902.07811 quotes them). On average r²SCAN's were 0.28 eV (5.9%) off, PBEsol's 0.20 eV (4.2%) and RPBE's 0.41 eV (8.7%), mostly too low, where our mark was 5%. Their changes between faces were 38 to 43% off, against a mark of 35%, though about 89% had the right sign.", "results": {"r²SCAN": {"ballistic_conductance_along": {"[11-20]": {"in_quanta_of_2e2_over_h_per_nm_of_width": 5.67, "per_area_of_the_cross_section_per_fOhm_m2": 0.618, "the_bulk's_per_fOhm_m2": 0.264, "over_the_bulk's": 2.34, "over_the_bare_film's": 1.2, "quanta_with_the_chemical_potential_shifted_by_eV": {"-0.2": 5.06, "-0.1": 5.7, "+0.1": 5.82, "+0.2": 5.53}, "conductivity_over_the_bulk's_if_all_states_had_one_lifetime": 1.74}, "[1-100]": {"in_quanta_of_2e2_over_h_per_nm_of_width": 5.91, "per_area_of_the_cross_section_per_fOhm_m2": 0.645, "the_bulk's_per_fOhm_m2": 0.264, "over_the_bulk's": 2.44, "over_the_bare_film's": 1.26, "quanta_with_the_chemical_potential_shifted_by_eV": {"-0.2": 5.08, "-0.1": 5.79, "+0.1": 5.83, "+0.2": 5.28}, "conductivity_over_the_bulk's_if_all_states_had_one_lifetime": 1.87}}, "density_of_states_at_the_chemical_potential_per_eV_and_atom_of_the_conductor": 0.414, "the_bulk's_density_of_states": 0.135, "mean_of_the_two_faces'_work_functions_eV": 4.66, "adsorption_energy_eV_per_atom": -0.78}, "PBEsol": {"lengths_scaled_by": 0.9952, "ballistic_conductance_along": {"[11-20]": {"in_quanta_of_2e2_over_h_per_nm_of_width": 6.33, "per_area_of_the_cross_section_per_fOhm_m2": 0.694, "the_bulk's_per_fOhm_m2": 0.303, "over_the_bulk's": 2.29, "over_the_bare_film's": 1.1, "quanta_with_the_chemical_potential_shifted_by_eV": {"-0.2": 5.87, "-0.1": 6.35, "+0.1": 6.58, "+0.2": 6.31}, "conductivity_over_the_bulk's_if_all_states_had_one_lifetime": 1.78}, "[1-100]": {"in_quanta_of_2e2_over_h_per_nm_of_width": 6.51, "per_area_of_the_cross_section_per_fOhm_m2": 0.713, "the_bulk's_per_fOhm_m2": 0.303, "over_the_bulk's": 2.35, "over_the_bare_film's": 1.14, "quanta_with_the_chemical_potential_shifted_by_eV": {"-0.2": 5.9, "-0.1": 6.47, "+0.1": 6.5, "+0.2": 6.05}, "conductivity_over_the_bulk's_if_all_states_had_one_lifetime": 1.85}}, "density_of_states_at_the_chemical_potential_per_eV_and_atom_of_the_conductor": 0.449, "the_bulk's_density_of_states": 0.15, "mean_of_the_two_faces'_work_functions_eV": 4.66, "adsorption_energy_eV_per_atom": -0.92}, "RPBE": {"lengths_scaled_by": 1.0065, "ballistic_conductance_along": {"[11-20]": {"in_quanta_of_2e2_over_h_per_nm_of_width": 5.98, "per_area_of_the_cross_section_per_fOhm_m2": 0.649, "the_bulk's_per_fOhm_m2": 0.275, "over_the_bulk's": 2.36, "over_the_bare_film's": 1.15, "quanta_with_the_chemical_potential_shifted_by_eV": {"-0.2": 5.31, "-0.1": 5.87, "+0.1": 6.24, "+0.2": 5.83}, "conductivity_over_the_bulk's_if_all_states_had_one_lifetime": 1.81}, "[1-100]": {"in_quanta_of_2e2_over_h_per_nm_of_width": 6.18, "per_area_of_the_cross_section_per_fOhm_m2": 0.67, "the_bulk's_per_fOhm_m2": 0.275, "over_the_bulk's": 2.44, "over_the_bare_film's": 1.2, "quanta_with_the_chemical_potential_shifted_by_eV": {"-0.2": 5.33, "-0.1": 5.96, "+0.1": 6.17, "+0.2": 5.56}, "conductivity_over_the_bulk's_if_all_states_had_one_lifetime": 1.9}}, "density_of_states_at_the_chemical_potential_per_eV_and_atom_of_the_conductor": 0.461, "the_bulk's_density_of_states": 0.151, "mean_of_the_two_faces'_work_functions_eV": 4.46, "adsorption_energy_eV_per_atom": -0.61}, "PBEsol+SOC": {"lengths_scaled_by": 0.9952, "ballistic_conductance_along": {"[11-20]": {"in_quanta_of_2e2_over_h_per_nm_of_width": 6.0, "per_area_of_the_cross_section_per_fOhm_m2": 0.658, "the_bulk's_per_fOhm_m2": 0.298, "over_the_bulk's": 2.2, "over_the_bare_film's": 0.982, "quanta_with_the_chemical_potential_shifted_by_eV": {"-0.2": 5.85, "-0.1": 6.1, "+0.1": 6.0, "+0.2": 6.09}, "conductivity_over_the_bulk's_if_all_states_had_one_lifetime": 1.76}, "[1-100]": {"in_quanta_of_2e2_over_h_per_nm_of_width": 5.95, "per_area_of_the_cross_section_per_fOhm_m2": 0.653, "the_bulk's_per_fOhm_m2": 0.298, "over_the_bulk's": 2.19, "over_the_bare_film's": 0.97, "quanta_with_the_chemical_potential_shifted_by_eV": {"-0.2": 5.98, "-0.1": 6.2, "+0.1": 5.97, "+0.2": 5.91}, "conductivity_over_the_bulk's_if_all_states_had_one_lifetime": 1.85}}, "density_of_states_at_the_chemical_potential_per_eV_and_atom_of_the_conductor": 0.424, "the_bulk's_density_of_states": 0.156}}, "agreement_on_the_conductance_per_area": {"[11-20]": {"range_across_methods_as_percent_of_their_mean": 12, "it_is": "above the bulk's in every method"}, "[1-100]": {"range_across_methods_as_percent_of_their_mean": 10, "it_is": "above the bulk's in every method"}}, "inside_the_film": {"about": "In r²SCAN. The shares of the conductance along [11-20] weigh each state by its projections on the atoms' spheres, which favour d orbitals.", "layers": 5, "spacings_of_the_top_layers_in_the_bulk_and_here_A": [[1.42, 1.36], [1.42, 1.438], [1.42, 1.434]], "the_cover": {"atoms_per_nm2": 6.8, "height_over_the_conductor's_highest_atom_A": 0.98, "bonds_within_1.25_times_its_shortest_A": {"W": [1.96, 1.96, 1.98]}, "percent_of_the_conductance": 0.7}, "percent_of_the_conductance_by_layer_from_the_top": [["W2", 40.2], ["C2", 2.7], ["W2", 18.7], ["C2", 3.5], ["W2", 34.3]]}, "structure_in_r²SCAN": {"repeat_A": [[4.3746, 2.5256, 0.0], [-1.4582, 2.5256, 0.0]], "currents'_directions": {"[11-20]": [1.0, 0.0, 0.0], "[1-100]": [0.0, -1.0, 0.0]}, "atoms_A": [["W", 0.003, 0.002, 7.472], ["C", 1.461, 0.844, 8.828], ["W", 0.005, 0.003, 10.262], ["C", 1.456, 0.841, 11.684], ["W", 0.037, 0.021, 13.054], ["W", 1.462, 2.528, 7.473], ["C", 2.919, 3.369, 8.829], ["W", 1.464, 2.529, 10.262], ["C", 2.927, 3.373, 11.715], ["W", 1.435, 2.512, 13.065], ["H", 2.923, 1.687, 14.04]]}, "run_times": ["r²SCAN relaxation of a bulk crystal, in VASP, 4 runs (1 to 2 atoms): 13 to 41 s each on 16 vCPUs (AMD EPYC, Intel Xeon).", "r²SCAN bands of a bulk crystal, in VASP (2 atoms): 1,062 s on 16 vCPUs (AMD EPYC).", "PBEsol relaxation of a bulk crystal, in VASP, 4 runs (1 to 2 atoms): 5 to 50 s each on 16 vCPUs (AMD EPYC, Intel Xeon).", "PBEsol bands of a bulk crystal, in VASP (2 atoms): 257 s on 16 vCPUs (AMD EPYC).", "RPBE relaxation of a bulk crystal, in VASP, 4 runs (1 to 2 atoms): 10 to 38 s each on 16 vCPUs (AMD EPYC, Intel Xeon).", "RPBE bands of a bulk crystal, in VASP (2 atoms): 310 s on 16 vCPUs (AMD EPYC).", "PBEsol bands with spin–orbit coupling of a bulk crystal, in VASP (2 atoms): 1,563 s on 16 vCPUs (AMD EPYC).", "PBEsol relaxation of a film, in VASP, 10 runs (5 to 11 atoms): 48 to 679 s each on 16 vCPUs (AMD EPYC, Intel Xeon).", "r²SCAN relaxation of a film, in VASP, 3 runs (5 to 11 atoms): 105 to 389 s each on 16 vCPUs (AMD EPYC).", "r²SCAN single point of a film, in VASP, 7 runs (5 to 11 atoms): 122 to 558 s each on 16 vCPUs (AMD EPYC, Intel Xeon).", "r²SCAN bands of a film, in VASP, 2 runs (5 to 11 atoms): 416 to 3,704 s each on 16 vCPUs (AMD EPYC).", "r²SCAN single point of a bulk crystal, in VASP, 2 runs (1 to 2 atoms): 15 to 33 s each on 16 vCPUs (AMD EPYC, Intel Xeon).", "PBEsol bands of a film, in VASP, 2 runs (5 to 11 atoms): 163 to 632 s each on 16 vCPUs (Intel Xeon).", "PBEsol single point of a bulk crystal, in VASP, 2 runs (1 to 2 atoms): 16 to 19 s each on 16 vCPUs (AMD EPYC, Intel Xeon).", "RPBE bands of a film, in VASP, 2 runs (5 to 11 atoms): 198 to 714 s each on 16 vCPUs (AMD EPYC, Intel Xeon).", "RPBE single point of a bulk crystal, in VASP, 2 runs (1 to 2 atoms): 11 to 18 s each on 16 vCPUs (AMD EPYC, Intel Xeon).", "PBEsol bands with spin–orbit coupling of a film, in VASP, 2 runs (5 to 11 atoms): 951 to 2,336 s each on 16 vCPUs (AMD EPYC, Intel Xeon).", "PBEsol relaxation of a film, in VASP, which ended unfinished (11 atoms): 1,548 s on 16 vCPUs (AMD EPYC).", "r²SCAN relaxation of a molecule, in VASP, 2 runs (2 atoms): 26 to 31 s each on 16 vCPUs (AMD EPYC).", "r²SCAN single point of a molecule, in VASP (2 atoms): 12 s on 16 vCPUs (AMD EPYC).", "PBEsol single point of a film, in VASP (5 atoms): 49 s on 16 vCPUs (Intel Xeon).", "PBEsol relaxation of a molecule, in VASP, 2 runs (2 atoms): 6 to 11 s each on 16 vCPUs (AMD EPYC, Intel Xeon).", "PBEsol single point of a molecule, in VASP (2 atoms): 7 s on 16 vCPUs (AMD EPYC).", "RPBE single point of a film, in VASP (5 atoms): 80 s on 16 vCPUs (AMD EPYC).", "RPBE relaxation of a molecule, in VASP, 2 runs (2 atoms): 6 to 25 s each on 16 vCPUs (AMD EPYC).", "RPBE single point of a molecule, in VASP (2 atoms): 8 s on 16 vCPUs (AMD EPYC)."]}